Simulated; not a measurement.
{"formula": "BiSb3O9", "space_group": "P2_1/m", "property": "point defect", "of": {"defect": "Si on Sb's site", "site": ["Sb", "4f", 0.4704, 0.0052, 0.6993]}, "method": {"name": "HSE06 supercell at one k-point, with the atoms held where r²SCAN left them after a search in PBEsol, and corrected for its size", "program": "VASP 6.6.1, with our DFT code for the band gap and the permittivities, and pydefect 0.10.1 for the correction", "known_error": "Only two deep acceptors' levels were checked, which were 0.06 and 0.13 eV deeper than measured; it binds localised holes less deeply than our study in r²SCAN, by up to 2 eV in the widest gaps."}, "notes": ["Only the nearest neighbours are listed, so longer bonds may be left out.", "In such a compound of Bi, HSE06's gap may be too wide as well as too narrow, and the levels' depths err with it."], "caution": "Some of these results are doubtful; see the notes after them.", "values": {"host_band_gap_eV": 3.68, "stable_charges": null, "transition_levels": [{"charges": "+2/0", "above_valence_band_eV": null, "below_conduction_band_eV": null}, {"charges": "0/-1", "above_valence_band_eV": 0.89, "below_conduction_band_eV": 2.8}]}, "structure": {"cell": {"a": 5.456, "b": 7.516, "c": 8.077, "beta": 93.85}, "sites": [["Bi", "2e", 0.0461, 0.25, 0.4316], ["Sb", "2a", 0, 0, 0], ["Sb", "4f", 0.4704, 0.0052, 0.6993], ["O", "2e", 0.1052, 0.25, 0.9909], ["O", "2e", 0.3519, 0.25, 0.6628], ["O", "2e", 0.4204, 0.25, 0.3072], ["O", "4f", 0.1514, 0.5555, 0.7826], ["O", "4f", 0.272, 0.5352, 0.4717], ["O", "4f", 0.3161, 0.5615, 0.1155]], "relaxed_in": "r²SCAN", "starting_structure": "a calculated one from the Alexandria database"}, "ground_state": {"method": "r²SCAN", "program": "our DFT code", "energy_above_hull_meV_per_atom": 2, "magnetic_order": "none"}, "notes_on_the_results": {"notes": ["Charges from +3 to −1 were calculated, in a supercell of 104 atoms whose images lie 11.0 Å apart. There, at one mean-value k-point, away from Γ, VASP relaxed 17 defect structures with PBEsol, and then, with r²SCAN, the best at each charge that the defect held. A relaxation stops, often at its first step in the second functional, once it is predicted to gain under 4 meV more in the first or 8 meV in the second, and that gain is counted. One that runs out of steps may have up to 50 meV left. The size correction (after Kumagai and Oba) uses a static permittivity of 15 to 25 by axis. Of two sites it is on the one that is lowest at a charge of −1, by 1.14 eV in PBEsol. Its other charges were started only there, and on another site its levels may differ.", "VASP then ran HSE06 on four of the defect's structures and on the perfect cell, with the atoms held. Those are the states that were stable in r²SCAN or might become so, and the hybrid hasn't tested any other charge. The valence-band top is the perfect cell's highest level, moved by r²SCAN's step from its k-point to the true top, and the gap of 3.7 eV is HSE06's by our DFT code. These values leave out spin–orbit coupling, which narrows the ground state's gap by 0.05 eV.", "The study in r²SCAN has these doubts. The closed shell at a charge of +1 came out unstable beside a stable open one, from whose structure it wasn't started. So a lower form or spin of it may have been missed, and its energy and levels aren't settled. By this method a hole also traps itself in the perfect crystal, by 0.86 eV, so no more than the rest of its depth binds it to the defect. The hybrid ran only on its structures, so a level beside a charge of +1 isn't settled here either.", "As the Fermi level rises through the gap, the defect's charge seems to go from +2 to 0, then −1. (+2/0) isn't settled, and came out 0.69 eV above the valence-band top and 2.99 eV below the conduction-band bottom. It takes more than one electron at once (negative U), and there the charge +1 lies 0.28 eV higher. (0/−1) lies 0.89 eV above the valence-band top and 2.80 eV below the conduction-band bottom.", "Counting from the valence-band top, the study from r²SCAN's energies, in the same gap, has (+2/0) unsettled at 0.46 eV; (0/−1) at 1.16 eV. That study's energy at a charge of 0 isn't plain r²SCAN's, whose self-interaction tends to spread a carrier. The trapped hole's energy is taken from its orbital, as calculated in the same structure without that carrier. Not all of that study's levels are settled.", "At a charge of −1, it has 6 O at 1.67 to 1.99 Å, where Sb had 6 O at 1.88 to 2.09 Å. At a charge of 0, with one unpaired electron and 77% of the atoms' spin on one O, it has 6 O at 1.77 to 1.90 Å, where Sb had 6 O at 1.88 to 2.09 Å. At a charge of +2, with one unpaired electron and 89% of the atoms' spin on two O, it has 5 O at 1.65 to 1.88 Å, where Sb had 6 O at 1.88 to 2.09 Å (of which 1 O is now 2.30 Å away), and lies 0.6 Å off the site, and one O atom has moved 1.3 Å off its site, and two O have formed a bond of 1.34 Å.", "At a charge of +2, HSE06 leaves a force of 1.3 eV/Å, net of any in the perfect cell, on an atom, so that state might gain up to some tenths of an eV by relaxing. With self-interaction taken out, the study in r²SCAN traps a hole 1.16 eV from the valence-band top, at a charge of 0. Methods can differ by half an eV or more on such a carrier, even on one structure.", "The remaining notes are on the crystal's structure and ground state.", "Without spin–orbit coupling, a wide gap in r²SCAN of an oxide of Bi is typically within about 10% of the measured edge of absorption."]}, "run_times": {"this_property": ["Our DFT code, HSE06 single point with band energies (26 atoms, 36 k-points, bands at 3 k-points): 3.5 min on 16 vCPUs (AMD EPYC).", "Our DFT code, r²SCAN single point with band energies (26 atoms, 72 k-points, bands at 4 k-points): 11 s on 16 vCPUs (AMD EPYC).", "Our DFT code, r²SCAN DFPT Γ-point phonons, permittivity and Born charges with their ground state (26 atoms, 48 k-points, further k-points of its own for the field's response): 89 s on 16 vCPUs (AMD EPYC).", "pydefect, finite-size charge corrections, 29 runs: 2 to 3 s each on 4 vCPUs, summing to 74 s.", "Its runs, timed or not, include those on the perfect crystal, and the semilocal search for the defect's structures."]}}